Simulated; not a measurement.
{"formula": "C9H14O5", "space_group": "P2_1", "property": "spin–orbit splittings at the band edges", "method": {"name": "r²SCAN with spin–orbit coupling", "program": "dft", "known_error": "In our tests on 11 semiconductors with no atom heavier than tellurium, r²SCAN's split-off energies were typically 5% under the measured ones (in Carrier and Wei, arXiv:cond-mat/0403409), while its gaps are usually too narrow, and its spin splittings have had only one test against measurement (Sakano et al., arXiv:1205.3005)."}, "notes": ["The bands, and so the gap, were made self-consistent with spin–orbit coupling, with no atom moved.", "Coordinates of k are in the reciprocal axes of the conventional cell.", "The remaining notes are on the crystal's structure and ground state.", "In a crystal of molecules, the gap in r²SCAN+rVV10 was typically 35 to 45% narrower than by G₀W₀ in our tests."], "values": {"r²SCAN_gap_without_the_coupling_eV": 4.54, "r²SCAN_gap_with_the_coupling_eV": 4.54, "valence_top_at": "near k = (0.5, 0.48, −0.5)", "conduction_bottom_at": "near k = (0, 0.33, 0.5)", "valence_spin_splitting_meV": 0, "conduction_spin_splitting_meV": 0}, "structure": {"cell": {"a": 7.537, "b": 6.154, "c": 10.347, "beta": 102}, "sites": [["C", "2a", 0.0342, 0, 0.1296], ["C", "2a", 0.0904, 0.1963, 0.2157], ["C", "2a", 0.2221, 0.4593, 0.4689], ["C", "2a", 0.2392, 0.2219, 0.4338], ["C", "2a", 0.2833, 0.0751, 0.5526], ["C", "2a", 0.2919, 0.2577, 0.2263], ["C", "2a", 0.3443, 0.8895, 0.1457], ["C", "2a", 0.3828, 0.1315, 0.1311], ["C", "2a", 0.4154, 0.6762, 0.8431], ["H", "2a", 0.0006, 0.0447, 0.0255], ["H", "2a", 0.0003, 0.3321, 0.1772], ["H", "2a", 0.081, 0.4195, 0.8434], ["H", "2a", 0.119, 0.4789, 0.5279], ["H", "2a", 0.1844, 0.5598, 0.3803], ["H", "2a", 0.1765, 0.0861, 0.6091], ["H", "2a", 0.295, 0.9076, 0.5214], ["H", "2a", 0.3092, 0.431, 0.209], ["H", "2a", 0.3519, 0.5171, 0.5258], ["H", "2a", 0.3544, 0.5917, 0.9157], ["H", "2a", 0.3496, 0.6222, 0.7445], ["H", "2a", 0.3826, 0.2085, 0.9458], ["H", "2a", 0.4107, 0.1249, 0.6163], ["H", "2a", 0.394, 0.8508, 0.8504], ["O", "2a", 0.0772, 0.1461, 0.3476], ["O", "2a", 0.1743, 0.8333, 0.1474], ["O", "2a", 0.2927, 0.1931, 0.001], ["O", "2a", 0.3747, 0.1953, 0.3569], ["O", "2a", 0.4577, 0.7465, 0.1542]], "relaxed_in": "r²SCAN+rVV10", "starting_structure": "a measured one from the Crystallography Open Database"}, "ground_state": {"method": "r²SCAN+rVV10", "program": "dft", "energy_above_hull_meV_per_atom": 191, "magnetic_order": "none"}, "notes_on_the_results": {"notes": ["Without the coupling, neither edge is a threefold level that lies clear of the other bands, so no split-off energy is given.", "Spins at the valence edge: the band's two branches lie within 1 meV of each other. The edge lies 0.021 Å⁻¹ from the zone-boundary point k = (0.5, 0.5, −0.5), where time reversal makes them meet, and 1.6 meV higher than the band there. That is more than the splitting, so the edge has been moved by something else, and no linear coefficient describes it.", "Spins at the conduction edge: the band's two branches lie within 1 meV of each other. The edge lies 0.170 Å⁻¹ from the zone-boundary point k = (0, 0.5, 0.5), where time reversal makes them meet, and 39 meV lower than the band there. That is more than the splitting, so the edge has been moved by something else, and no linear coefficient describes it.", "The remaining notes are on the crystal's structure and ground state.", "Its volume ends 5% smaller than in the measured structure from which it began. The calculation leaves out thermal and zero-point expansion."]}, "run_times": {"this_property": ["r²SCAN single point, 2 runs (56 atoms): 9 s (24 k-points) and 39 s (80 k-points) on 16 vCPUs (Intel Xeon).", "r²SCAN single point with band energies, 4 runs (56 atoms, 24 k-points): from 10 s (bands at 29 k-points) to 42 s (bands at 47 k-points) on 16 vCPUs, summing to 2.1 min.", "r²SCAN+SOC single point with band energies (56 atoms, 24 k-points, with a search for the band edges over many further k-points): 2.9 min on 16 vCPUs (Intel Xeon).", "Together these used 94 vCPU-minutes."]}}